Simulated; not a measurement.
{"material": "P-6m2 MoP(10-10) on I4/mmm TiGa₃(112)", "family": "joints between two conductors", "design": {"substrate": "TiGa3", "film": "MoP", "fit": 1}, "method": "One abrupt interface between two stoichiometric slabs in vacuum, at 0 K, with the film strained to the substrate. Each crystal was relaxed beforehand in r²SCAN+rVV10 in VASP. The learned potential PET-MAD ranked its faces and endings, and with D3 chose the arrangement, and but for a ferromagnet set the film's thinning and inner displacements and each slab's far face, which DFT holds as they are. r²SCAN+rVV10 in our DFT code (PAW, 480 eV, dipole correction) relaxed up to 6 Å on each side of the interface, and the same atoms of each slab alone, for up to three pairs of endings. The values are those of the pair with the highest work of separation less what its two cuts cost in the potential.", "check_against_measurements": {"summary": "The works were compared with published values for 30 pairs. The 6 pairs of solid elements, whose values rest on estimated surface energies, were 0.27 J/m² off (root mean square), but the 24 of a metal on a carbide, nitride or boride, mostly measured as liquid drops and then raised by 28% (the median by which the solid metals' calculated surface energies exceed their liquids' measured surface tensions), were 1.3 J/m² too high on average, and their differences hardly beat predicting none (1.15 against 1.26 J/m²). The work functions of 41 faces, nearly all of elements, were 0.31 eV off, and 0.11 eV too low on average. Works between other compounds, and the distance, are unchecked. About a fifth of the library was added after this comparison: most of its magnets, ordered alloys and semimetals, every crystal of over 24 atoms, and those with Pr, Nd or a noble gas.", "properties": {"work of separation": {"bar": "missed, with an error in a change of 1.18 J/m², against a bar of 0.45 and 1.44 for predicting no change", "least_change_taken_as_resolved": "1.45 J/m²"}, "contact potential": {"bar": "missed, with an error in a change of 0.41 eV, against a bar of 0.30 and 0.82 for predicting no change", "least_change_taken_as_resolved": "0.45 eV"}}}, "warnings": ["Nothing tests whether the two crystals would react, or whether this interface could be grown. Other faces, endings or oxygen contents can give very different values."], "substrate": {"formula": "TiGa3", "space_group": "I4/mmm", "lattice_lengths_A": [3.751, 3.751, 8.709], "face": "(112)", "cells_in_the_ending": 1, "outer_planes_before_relaxing": "TiGa₃, TiGa₃ at 2.3 Å", "bare_work_function_eV": 4.16}, "film": {"formula": "MoP", "space_group": "P-6m2", "lattice_lengths_A": [3.229, 3.229, 3.18], "face": "(10-10)", "cells_in_the_ending": 1, "outer_planes_before_relaxing": "P, Mo at 0.9 Å, P at 2.8 Å", "bare_work_function_eV": 5.42}, "fit": "5 cells of MoP(10-10) on 2 of TiGa₃(112), with [2-423] along [1-31], in 54.1 Å² and 98 atoms; the film is strained by +4.1% and +1.2% in the plane and −1.5% along its normal", "values": {"work_of_separation_J_per_m2": 2.62, "shortest_distance_across_A": 2.38, "contact_potential_eV": 1.25}, "standard_errors": {}, "definitions": {"work_of_separation_J_per_m2": "The energy to part the interface into two relaxed slabs, with the film still strained.", "shortest_distance_across_A": "The shortest distance between an atom of the substrate and one of the film.", "contact_potential_eV": "The film's work function less the substrate's, on the bare faces that join."}, "search": ["the learned potential PET-MAD, with D3's dispersion, relaxed 32 placings, and has a work of separation of 2.89 J/m² for this one", "TiGa₃ ends, before relaxing and in one cell of its face, in TiGa₃, TiGa₃ at 2.3 Å", "MoP ends, before relaxing and in one cell of its face, in P, Mo at 0.9 Å, P at 2.8 Å"], "other_endings": [], "bonding": "shortest distance across 2.38 Å (P–Ga, the film's atom first); contacts within 1.17 times their covalent radii and 0.7 Å of both atoms' shortest: P–Ga 11.1 per nm² at 2.38–2.63 Å, P–Ti 7.4 per nm² at 2.47–2.58 Å, Mo–Ga 5.5 per nm² at 3.03–3.15 Å", "structure": {"cell_A": [[5.098, 5.304, 0.0], [-5.098, 5.304, 0.0], [0.0, 0.0, 38.4]], "symbols": "Ti Ga Ga Ga Ti Ga Ga Ga Ti Ga Ga Ga Ti Ga Ga Ga Ti Ga Ga Ga Ti Ga Ga Ga Ti Ga Ga Ga Ti Ga Ga Ga Ti Ga Ga Ga Ti Ga Ga Ga Ti Ga Ga Ga Ti Ga Ga Ga Mo P Mo P Mo P Mo P Mo P Mo P Mo P Mo P Mo P Mo P Mo P Mo P Mo P Mo P Mo P Mo P Mo P Mo P Mo P Mo P Mo P Mo P Mo P Mo P Mo P", "substrate_atoms": 48, "positions_from_the_learned_potential_A": [[-1.78, 7.95, 6.94], [-2.1, 5.3, 6.65], [0.69, 1.39, 6.78], [0.69, 3.91, 6.78], [-0.47, 5.3, 8.97], [-0.39, 7.95, 9.1], [2.12, 3.98, 9.05], [-2.98, 6.63, 9.05], [0.96, 2.65, 11.31], [-4.14, 5.3, 11.31], [-1.59, 6.63, 11.31], [3.51, 3.98, 11.31], [-2.74, 5.31, 13.57], [2.4, 2.65, 13.55], [-0.19, 9.28, 13.55], [-0.17, 6.64, 13.55], [-1.32, 7.95, 15.85], [-1.2, 5.31, 15.74], [1.19, 1.35, 15.78], [1.23, 3.98, 15.85], [0.08, 0.14, 18.15], [0.28, 8.02, 18.12], [2.68, 3.93, 18.13], [-2.48, 6.65, 17.94], [-1.78, 2.65, 6.94], [3.0, 5.3, 6.65], [0.69, 6.7, 6.78], [0.69, 9.22, 6.78], [4.63, 5.3, 8.97], [-0.39, 2.65, 9.1], [-2.98, 3.98, 9.05], [2.12, 6.63, 9.05], [0.96, 7.96, 11.31], [0.96, 5.3, 11.31], [3.51, 6.63, 11.31], [-1.59, 3.98, 11.31], [2.37, 5.3, 13.59], [2.4, 7.96, 13.54], [-0.17, 3.97, 13.56], [-0.19, 1.33, 13.55], [-1.34, 2.64, 15.8], [3.83, 5.3, 15.82], [1.24, 6.65, 15.84], [1.21, 9.28, 15.78], [0.04, 5.46, 18.15], [0.0, 2.88, 18.05], [-2.47, 4.07, 17.94], [2.72, 6.59, 18.13], [2.54, 2.95, 31.75], [1.52, 5.07, 31.14], [3.05, 4.54, 29.22], [2.03, 6.67, 28.33], [2.54, 2.95, 26.47], [1.53, 5.08, 25.57], [3.05, 4.55, 23.72], [2.02, 6.67, 22.85], [3.57, 6.16, 21.01], [1.51, 5.07, 20.09], [-3.57, 5.07, 31.75], [0.5, 1.89, 31.14], [-3.07, 6.66, 29.22], [1.01, 3.48, 28.33], [-3.57, 5.08, 26.47], [0.51, 1.89, 25.57], [-3.06, 6.66, 23.72], [1.02, 3.47, 22.82], [2.55, 2.95, 20.99], [0.56, 1.8, 20.09], [0.5, 7.19, 31.75], [-0.52, 9.31, 31.14], [1.01, 8.79, 29.22], [-0.01, 0.3, 28.33], [0.51, 7.2, 26.47], [-0.51, 9.32, 25.57], [1.02, 8.79, 23.73], [-0.01, 0.3, 22.87], [-3.59, 5.07, 21.08], [-0.52, 9.36, 20.1], [-0.52, 4.01, 31.75], [-1.54, 6.13, 31.14], [-0.01, 5.6, 29.22], [-1.03, 7.73, 28.33], [-0.51, 4.01, 26.47], [-1.53, 6.14, 25.57], [-0.0, 5.6, 23.72], [-1.02, 7.73, 22.84], [0.49, 7.2, 21.0], [-1.49, 6.1, 20.09], [3.56, 6.13, 31.75], [-2.56, 2.95, 31.14], [-1.03, 2.42, 29.22], [-2.05, 4.54, 28.33], [3.56, 6.14, 26.47], [-2.55, 2.95, 25.57], [-1.02, 2.41, 23.72], [-2.02, 4.53, 22.85], [-0.5, 3.98, 20.98], [-2.58, 2.98, 20.09]], "relaxed_positions_A": [[-1.78, 7.95, 6.94], [-2.1, 5.3, 6.65], [0.69, 1.39, 6.78], [0.69, 3.91, 6.78], [-0.47, 5.3, 8.97], [-0.39, 7.95, 9.1], [2.12, 3.98, 9.05], [-2.98, 6.63, 9.05], [0.96, 2.65, 11.31], [-4.14, 5.3, 11.31], [-1.59, 6.63, 11.31], [3.51, 3.98, 11.31], [-2.74, 5.32, 13.57], [2.4, 2.67, 13.56], [-0.19, 9.3, 13.55], [-0.18, 6.65, 13.56], [-1.33, 7.99, 15.87], [-1.25, 5.35, 15.78], [1.18, 1.37, 15.79], [1.21, 4.0, 15.83], [0.06, 0.13, 18.17], [0.24, 8.0, 18.13], [2.64, 3.94, 18.12], [-2.49, 6.68, 17.95], [-1.78, 2.65, 6.94], [3.0, 5.3, 6.65], [0.69, 6.7, 6.78], [0.69, 9.22, 6.78], [4.63, 5.3, 8.97], [-0.39, 2.65, 9.1], [-2.98, 3.98, 9.05], [2.12, 6.63, 9.05], [0.96, 7.96, 11.31], [0.96, 5.3, 11.31], [3.51, 6.63, 11.31], [-1.59, 3.98, 11.31], [2.37, 5.32, 13.59], [2.38, 7.98, 13.54], [-0.17, 3.99, 13.56], [-0.19, 1.35, 13.55], [-1.35, 2.68, 15.82], [3.82, 5.33, 15.82], [1.22, 6.68, 15.84], [1.19, 9.3, 15.77], [0.02, 5.43, 18.18], [-0.03, 2.86, 18.08], [-2.55, 4.08, 17.99], [2.71, 6.58, 18.06], [2.54, 2.89, 31.8], [1.52, 5.02, 31.18], [3.05, 4.49, 29.27], [2.03, 6.61, 28.37], [2.54, 2.9, 26.52], [1.52, 5.02, 25.61], [3.05, 4.5, 23.75], [2.01, 6.63, 22.88], [3.57, 6.09, 21.05], [1.49, 5.0, 20.12], [-3.58, 5.02, 31.8], [0.5, 1.83, 31.18], [-3.07, 6.61, 29.27], [1.01, 3.43, 28.37], [-3.57, 5.02, 26.52], [0.51, 1.84, 25.61], [-3.06, 6.6, 23.76], [1.01, 3.42, 22.87], [2.56, 2.9, 21.02], [0.53, 1.76, 20.11], [0.5, 7.14, 31.8], [-0.52, 9.26, 31.18], [1.01, 8.73, 29.27], [-0.01, 0.25, 28.37], [0.5, 7.14, 26.52], [-0.51, 9.26, 25.61], [1.02, 8.74, 23.77], [-0.01, 0.25, 22.89], [-3.6, 5.02, 21.09], [-0.5, 9.31, 20.12], [-0.52, 3.96, 31.8], [-1.54, 6.08, 31.18], [-0.01, 5.55, 29.27], [-1.03, 7.67, 28.37], [-0.51, 3.96, 26.52], [-1.53, 6.08, 25.61], [-0.0, 5.55, 23.77], [-1.03, 7.68, 22.88], [0.48, 7.15, 21.02], [-1.49, 6.05, 20.12], [3.56, 6.08, 31.8], [-2.56, 2.89, 31.18], [-1.03, 2.37, 29.27], [-2.05, 4.49, 28.37], [3.56, 6.08, 26.52], [-2.55, 2.9, 25.61], [-1.03, 2.35, 23.76], [-2.02, 4.48, 22.89], [-0.5, 3.93, 21.02], [-2.57, 2.9, 20.13]], "largest_force_eV_per_A": 0.03}, "run_times": ["structure search with the learned potential PET-MAD and D3 (98 atoms): 135 s on 16 vCPUs (AMD EPYC).", "r²SCAN+rVV10 relaxation of a slab in our DFT code, 3 runs (48 to 98 atoms): 31 to 83 s each on 16 vCPUs (AMD EPYC).", "r²SCAN+rVV10 single point of a slab in our DFT code, 3 runs (48 to 98 atoms): 28 to 161 s each on 16 vCPUs (AMD EPYC, Intel Xeon)."]}